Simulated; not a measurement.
{"formula": "HoCdRhO4", "space_group": "Imma", "property": "elastic stiffness", "method": {"name": "r²SCAN, from the stresses under strains of about 1% with the atoms relaxed, at 0 K", "program": "our DFT code", "known_error": "In our tests of r²SCAN on semiconductors and insulators without moments, the bulk modulus was typically 6% from the measured one (167 crystals), and the shear modulus 4%, mostly too high (57)."}, "notes": ["The constants are the independent ones, in Voigt's notation, with x along a and y in the plane of a and b.", "The first three moduli are a polycrystal's, as Hill's means of Reuss's and Voigt's bounds, and they give the sound speeds and the Debye temperature. The hydrostatic bulk modulus is a single crystal's, in the limit of zero pressure. The minimum conductivity is Cahill's estimate of what vibrations alone would carry in the same solid fully disordered, at high temperature, and isn't the crystal's.", "An elastically stable crystal can still have unstable vibrations.", "With 4f held in the core, any softening from those electrons' order or their response to a strain is left out. In our tests on 19 such crystals of trivalent lanthanides, eight of them elements, the bulk modulus was typically 4% from the measured one.", "The remaining notes are on the crystal's structure and ground state.", "Ho is calculated as trivalent, with its 4f electrons held in the core, so their moment and levels are left out. Its PAW file is pslibrary's, regenerated with an added f projector that was set by agreement with VASP.", "The gap of an oxide of Zn, Cd, In or tetravalent Sn in r²SCAN is often half the real one."], "structure": {"cell": {"a": 6.459, "b": 6.713, "c": 8.672}, "sites": [["Ho", "4a", 0, 0, 0], ["Cd", "4e", 0, 0.25, 0.6199], ["Rh", "4c", 0.25, 0.25, 0.25], ["O", "8h", 0, 0.0497, 0.2579], ["O", "8i", 0.2223, 0.25, 0.011]], "relaxed_in": "r²SCAN", "starting_structure": "a calculated one from the Alexandria database"}, "values": {"bulk_modulus_GPa": 137, "shear_modulus_GPa": 35.5, "young_modulus_GPa": 98.0, "poisson_ratio": 0.38, "elastically_stable": true, "elastic_constants_GPa": {"C11": 223, "C12": 107, "C13": 123, "C22": 252, "C23": 125, "C33": 130, "C44": 42.2, "C55": 40.3, "C66": 31.3}, "density_g_per_cm3": 7.85, "hydrostatic_bulk_modulus_GPa": 129, "bulk_modulus_bounds_GPa": [129, 146], "shear_modulus_bounds_GPa": [31.6, 39.4], "universal_anisotropy_index": 1.4, "bulk_over_shear_modulus": 3.88, "young_moduli_along_x_y_z_GPa": [106, 131, 40.7], "linear_compressibilities_along_x_y_z_per_TPa": [0.54, 0.34, 6.87], "longitudinal_sound_speed_km_per_s": 4.85, "transverse_sound_speed_km_per_s": 2.13, "mean_sound_speed_km_per_s": 2.4, "debye_temperature_K": 301, "minimum_lattice_thermal_conductivity_W_per_m_K": 0.9}, "ground_state": {"method": "r²SCAN", "program": "our DFT code", "energy_above_hull_meV_per_atom": 91, "magnetic_order_without_4f_moments": "none"}, "run_times": {"this_property": ["Our DFT code, r²SCAN relaxation in a fixed cell for the elastic constants, 7 runs (14 atoms, 288 k-points): from 18 s (1 step) to 79 s (5 steps) on 16 vCPUs (AMD EPYC), summing to 6.7 min.", "Our DFT code, r²SCAN single point for the elastic constants (14 atoms, 288 k-points): 14 s on 4 vCPUs (AMD EPYC).", "Together these used 1.8 vCPU-hours."]}}